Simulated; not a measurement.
{"formula": "Cs4Ag3NpBr12", "space_group": "Im-3m", "property": "magnetic ground state among collinear orders", "method": {"name": "r²SCAN+U (U = 1 eV on Np)", "program": "dft", "known_error": "Our tests don't give its error for the magnetic order of a compound of Np or Pu, and it can choose the wrong order, or give one to a crystal that really has none."}, "notes": ["The moments are spins alone, and a site's is that within a sphere whose radius is about 0.4 of its atom's shortest bond.", "The values with spin–orbit coupling rest on a further run, with no atom moved and the spins started along c. All the others leave it out. A small change in an actinide's spin doesn't show that the coupling matters little.", "The moments on neptunium are the spins alone, without the orbital moment, which opposes the spin and is usually as large or larger. The real moments on neptunium, and their order, may be quite different, or they may vanish."], "caution": "Some of these results are doubtful; see the notes after them.", "structure": {"cell": {"a": 11.169}, "sites": [["Cs", "8c", 0.25, 0.25, 0.25], ["Ag", "6b", 0, 0.5, 0.5], ["Np", "2a", 0, 0, 0], ["Br", "12d", 0.25, 0, 0.5], ["Br", "12e", 0.2454, 0, 0]], "relaxed_in": "r²SCAN+U (U = 1 eV on Np)", "starting_structure": "a calculated one from the Alexandria database"}, "values": {"magnetic_order": "ferromagnetic", "kind_of_order_is_decided_in_this_method": false, "net_moment_μB_per_formula_unit": 2.97, "magnetisation_T": 0.05, "site_moments_μB": {"Np": 3.01}, "spin_polarisation_at_fermi_level_percent": -1, "with_spin_orbit": {"sizes_of_spin_moments_μB": {"Np": 2.85}, "net_spin_moment_μB_per_formula_unit": 2.88}, "without_it_on_the_same_k_points": {"sizes_of_spin_moments_μB": {"Np": 3.01}, "net_spin_moment_μB_per_formula_unit": 3.0}, "list_of_orders": [{"order": "parallel spins", "energy_meV_per_magnetic_atom": 0}, {"order": "spins opposed in all of the Np–Np pairs at 9.67 Å", "energy_meV_per_magnetic_atom": 0.9}, {"order": "spins opposed in half of the Np–Np pairs at 9.67 Å", "energy_meV_per_magnetic_atom": 4.1}]}, "ground_state": {"method": "r²SCAN+U", "program": "dft", "energy_above_hull_meV_per_atom": 19}, "notes_on_the_results": {"notes": ["By their coarse meshes of k-points, the list's energies can be several meV off.", "The polarisation is averaged over about 0.1 eV, and is negative since it favours the minority spin.", "The magnetic order is undecided, since the lowest states are too close to rank with confidence. One of them has opposed spins and no net moment, and the values are for another.", "No state is clearly lower than this one, of those found from nine collinear starts. The list's distances and energies, per Np, are from rougher runs with fewer k-points, on the structure relaxed from parallel spins. With the full k-points, and relaxed only where that promised a gain, the best other state (spins opposed in half of the pairs at 9.67 Å) lies 1.2 meV per Np lower. That is so slight that parallel spins are shown by convention.", "The electrons with a U may settle in several states, and this is the lowest that a search found in this cell.", "The crystal comes out as a metal with its U, which suits insulators: a U favours moments, and an order of charges or orbitals that would open a gap can be missed."]}}